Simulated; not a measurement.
{"formula": "Bi6ZnO7(PO4)2", "space_group": "C2", "property": "point defect", "of": {"defect": "Fe on Zn's site"}, "method": {"name": "r²SCAN supercell at one k-point, searched from several starting structures in PBEsol, corrected for its size, and set against HSE06's band edges", "program": "VASP 6.6.1, with our DFT code for the band edges and the permittivity, and pydefect 0.10.1 for the correction", "known_error": "Twenty-nine levels of Ti to Cu, nearly all in tetrahedral semiconductors, were 0.2 eV from measured ones on average, but both in gaps of over 3.5 eV were 0.8 too high; formation energies were 0.5 eV off for Schottky and Frenkel pairs, nearly all in halides, and a like calculation of neutral oxygen vacancies was 0.8 eV off."}, "notes": ["Charges from +2 to −2 were calculated, in a supercell of 144 atoms whose images lie 11.2 Å apart. There, at one mean-value k-point, away from Γ, VASP relaxed 30 defect structures with PBEsol, and then, with r²SCAN, the best at each charge that the defect held. A relaxation stops, often at its first step in the second functional, once it is predicted to gain under 4 meV more in the first or 8 meV in the second, and that gain is counted. One that runs out of steps may have up to 50 meV left. The size correction (after Kumagai and Oba) uses a static permittivity of 20 to 38 by axis.", "Where Fe has a partly filled d or f shell, its levels are less sure, since r²SCAN misplaces such a shell.", "The remaining notes are on the crystal's structure and ground state.", "With spin–orbit coupling a gap in r²SCAN is usually too narrow, so it needn't be nearer the real one than the gap without."], "caution": "Some of these results are doubtful; see the notes after them.", "values": {"host_band_gap_eV": 4.06, "stable_charges": [2, 1, 0, -1, -2], "transition_levels": [{"charges": "+2/+1", "above_valence_band_eV": 0.77, "below_conduction_band_eV": 3.29}, {"charges": "+1/0", "above_valence_band_eV": 2.79, "below_conduction_band_eV": 1.27}, {"charges": "0/-1", "above_valence_band_eV": 3.54, "below_conduction_band_eV": 0.51}, {"charges": "-1/-2", "above_valence_band_eV": 3.71, "below_conduction_band_eV": 0.35}], "formation_energy_with_fermi_level_at_valence_band_top_eV": {"+2": -3.28, "+1": -2.51, "0": 0.28, "-1": 3.83, "-2": 7.54}, "formation_energy_with_fermi_level_in_mid_gap_eV": -0.48, "growth_for_these_energies": {"favours_the_defect": "most", "chemical_potentials_from_elements_at_0_K_eV": {"Fe": -0.94, "Zn": -1.47}, "in_equilibrium_with": ["elemental Bi", "solid Bi₃O₃(PO₄) (structure by analogy)", "solid Fe₂O₃ from the Materials Project", "solid BiPO₄ from the Materials Project"]}, "unpaired_electrons": {"+2": 4, "+1": 5, "0": 4, "-1": 3, "-2": 4}, "capture_of_a_carrier": {"charge_before": 0, "captures": "hole", "zero_phonon_line_eV": 2.79, "relaxation_energy_eV": 0.96, "mean_phonon_energy_meV": 60, "huang_rhys_factor": null, "classical_barrier_to_nonradiative_capture_eV": 0.86, "emission_peak_if_radiative_eV": 1.82, "emission_width_at_300_K_eV": 0.62}}, "structure": {"cell": {"a": 15.232, "b": 5.456, "c": 17.123, "beta": 104.6}, "sites": [["Bi", "4c", 0.0219, 0, 0.4039], ["Bi", "4c", 0.0278, 0.543, 0.7444], ["Bi", "4c", 0.0709, 1.0072, 0.924], ["Bi", "4c", 0.0958, 0.5032, 0.0881], ["Bi", "4c", 0.1429, 0.0201, 0.244], ["Bi", "4c", 0.2083, 0.4855, 0.3904], ["Zn", "4c", 0.1893, 0.9761, 0.77], ["P", "4c", 0.1389, 0.4371, 0.5754], ["P", "4c", 0.2163, 0.4667, 0.8979], ["O", "2a", 0, 0.26, 0], ["O", "2a", 0, 0.7502, 0], ["O", "4c", 0.0229, 0.7373, 0.1612], ["O", "4c", 0.0327, 0.2333, 0.1595], ["O", "4c", 0.0516, 0.3837, 0.6044], ["O", "4c", 0.0688, 0.911, 0.7099], ["O", "4c", 0.0924, 0.7201, 0.3375], ["O", "4c", 0.0944, 0.2102, 0.3365], ["O", "4c", 0.1409, 0.2719, 0.5026], ["O", "4c", 0.1438, 0.7087, 0.5553], ["O", "4c", 0.1754, 0.6945, 0.8462], ["O", "4c", 0.176, 0.4502, 0.9706], ["O", "4c", 0.1808, 0.2386, 0.8438], ["O", "4c", 0.1795, -0.0239, 0.0835], ["O", "4c", 0.2063, 0.4034, 0.2646], ["O", "4c", 0.2222, 0.3598, 0.6449]], "relaxed_in": "r²SCAN", "starting_structure": "a calculated one from the Materials Project"}, "ground_state": {"method": "r²SCAN", "program": "our DFT code", "energy_above_hull_meV_per_atom": 0, "magnetic_order": "none"}, "notes_on_the_results": {"notes": ["Aligned by the mean electrostatic potential, HSE06's valence-band top lies 0.60 eV below r²SCAN's, and its conduction-band bottom 0.22 eV above r²SCAN's, whose gap is 3.24 eV with the supercell's settings. These values leave out spin–orbit coupling, which narrows the ground state's gap by 0.39 eV. Unless it is said below, a deep level stays put while those edges move, so its depth changes by that edge's shift.", "At a charge of 0, with four unpaired electrons and 92% of the atoms' spin on one Fe, it has 3 O at 1.87 to 1.96 Å, where Zn had 4 O at 1.87 to 2.06 Å (of which 1 O is now 2.33 Å away), and lies 0.3 Å off the site. At a charge of −1, with three unpaired electrons and 84% of the atoms' spin on one Fe, it has 4 O at 1.84 to 2.17 Å, where Zn had 4 O at 1.87 to 2.06 Å, and lies 0.4 Å off the site. At a charge of +1, with five unpaired electrons and 84% of the atoms' spin on one Fe, it has 5 O at 1.84 to 2.15 Å, where Zn had 4 O at 1.87 to 2.06 Å, and lies 0.3 Å off the site, and 2 O atoms have moved 0.7 to 0.8 Å towards the defect's site. At a charge of +2, with four unpaired electrons and 85% of the atoms' spin on one Fe, it has 5 O at 1.77 to 1.98 Å, where Zn had 4 O at 1.87 to 2.06 Å, and lies 0.3 Å off the site, and 2 O atoms have moved 1.1 to 1.3 Å towards the defect's site. At a charge of −2, with four unpaired electrons and 86% of the atoms' spin on one Fe, it has 4 O at 1.85 to 2.15 Å, where Zn had 4 O at 1.87 to 2.06 Å, and lies 0.4 Å off the site, and 2 O atoms have moved 1.2 to 1.3 Å off their sites.", "At a charge of 0 the defect can capture a hole from the valence-band top, which frees 2.79 eV. The atoms then move, by 4.8 amu^½ Å in mass-weighted distance, and give 0.96 eV to phonons, so the emission peaks at 1.82 eV. Of that relaxation, 0.26 eV is the correction for the cell's size, mostly for the ions' polarisation beyond it. The motion and its forces are only those within the cell. By the forces that set off that motion, the phonons' mean energy is 60 meV, and so the Huang–Rhys factor is 16. That makes the band 0.56 eV wide at half its height in the cold, and 0.62 eV at 300 K. The two states' parabolas cross 0.86 eV up, which is the classical barrier to capture without light. Any error in HSE06's gap passes into these energies. Stiff modes rule the phonons' mean energy, and far softer ones the atoms' motion, so that Huang–Rhys factor can't be trusted. This isn't the light of a transition within Fe's own d or f shells, which wasn't calculated. The hole is taken from its band's edge, though by this method it first traps itself in this crystal, by 0.52 eV, which would lower the zero-phonon line by as much. In our tests in GaN, this method's emission peaks were 0.15 to 0.9 eV too low.", "O₂ is taken as no richer than at 1000 K and 1 bar, and all else is at 0 K. With the Fermi level less than 2.51 eV above the valence-band top, or less than 0.29 eV below the conduction-band bottom, its energy is below zero, so it would form until it had pushed the Fermi level back.", "The charge −1 is stable by only 0.08 eV, which is within this method's error, so it may not be stable at all. An electron that might trap itself beside it wasn't sought. Only the nearest neighbours are listed, so longer bonds may be left out. In such a compound of Bi, HSE06's gap may be too wide as well as too narrow, and the levels' depths err with it. The edges' error also passes into the formation energies of charged states, and of those with a shallow or localised carrier.", "The remaining notes are on the crystal's structure and ground state.", "The ground state's band edges weren't searched for again with spin–orbit coupling, so its gap with that may be too wide.", "Without spin–orbit coupling, a wide gap in r²SCAN of an oxide of Bi is typically within about 10% of the measured edge of absorption."]}, "run_times": {"this_property": ["Our DFT code, r²SCAN single point, 2 runs (48 atoms): 20 s (25 k-points) and 49 s (80 k-points) on 16 vCPUs (AMD EPYC).", "Our DFT code, HSE06 single point with band energies (48 atoms, 12 k-points, bands at 5 k-points): 7.1 min on 32 vCPUs (AMD EPYC).", "Our DFT code, r²SCAN single point with band energies (48 atoms, 36 k-points, bands at 4 k-points): 28 s on 16 vCPUs (AMD EPYC).", "Our DFT code, r²SCAN DFPT Γ-point phonons, permittivity and Born charges with their ground state (48 atoms, 25 k-points, further k-points of its own for the field's response): 9.5 min on 16 vCPUs (AMD EPYC).", "pydefect, finite-size charge corrections, 33 runs: 2 to 4 s each on 4 vCPUs (AMD EPYC), summing to 1.8 min.", "Its runs, timed or not, include those on the perfect crystal, and any on an element, but not those behind its hull of competing phases."]}}